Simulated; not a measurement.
{"formula": "PdGeSeS2", "space_group": "C2/m", "property": "point defect", "of": {"defect": "F on Se's site"}, "method": {"name": "r²SCAN+rVV10 supercell at one k-point, searched from several starting structures in PBEsol, corrected for its size, and set against HSE06's band edges", "program": "VASP 6.6.1, with our DFT code for the band edges and the permittivity, and pydefect 0.10.1 for the correction"}, "notes": ["Charges from +1 to −1 were calculated, in a supercell of 50 atoms whose images lie 10.1 Å apart. There, at one mean-value k-point, away from Γ, VASP relaxed eleven defect structures with PBEsol, and then, with r²SCAN+rVV10, the best at each charge that the defect held. A relaxation stops, often at its first step in the second functional, once it is predicted to gain under 4 meV more in the first or 8 meV in the second, and that gain is counted. One that runs out of steps may have up to 50 meV left. The size correction (after Kumagai and Oba) uses a static permittivity of 6.4 to 11.7 by axis.", "F₂ is taken as no richer than at 1000 K and 1 bar, and all else is at 0 K.", "Only the nearest neighbours are listed, so longer bonds may be left out.", "The remaining notes are on the crystal's structure and ground state.", "The gap in r²SCAN+rVV10 is typically 20 to 30% too narrow, by our tests."], "values": {"host_band_gap_eV": 2.04, "stable_charges": [1, 0, -1], "transition_levels": [{"charges": "+1/0", "above_valence_band_eV": 1.15, "below_conduction_band_eV": 0.89}, {"charges": "0/-1", "above_valence_band_eV": 1.51, "below_conduction_band_eV": 0.53}], "formation_energy_with_fermi_level_at_valence_band_top_eV": {"+1": 0.76, "0": 1.91, "-1": 3.42}, "formation_energy_with_fermi_level_in_mid_gap_eV": 1.78, "growth_for_these_energies": {"favours_the_defect": "most", "chemical_potentials_from_elements_at_0_K_eV": {"F": -3.11, "Se": -0.17}, "in_equilibrium_with": ["solid PdGeS₃ from the Materials Project", "solid PdGeSe₃ from Alexandria", "solid Ge₃F₈ from the Materials Project", "solid PdSe₂ (structure by analogy)", "solid PdGeS (structure by analogy)"]}, "unpaired_electrons": {"+1": 0, "0": 1, "-1": 0}, "capture_of_a_carrier": {"charge_before": 0, "captures": "hole", "zero_phonon_line_eV": 1.15, "relaxation_energy_eV": 0.18, "mean_phonon_energy_meV": 27, "huang_rhys_factor": 6.6, "classical_barrier_to_nonradiative_capture_eV": 1.3, "emission_peak_if_radiative_eV": 0.97, "emission_width_at_300_K_eV": 0.24}}, "structure": {"cell": {"a": 14.324, "b": 3.502, "c": 9.364, "beta": 107.33}, "sites": [["Pd", "4i", 0.1174, 0, 0.4823], ["Ge", "4i", 0.4152, 0, 0.1904], ["Se", "4i", 0.4118, 0, 0.7071], ["S", "4i", 0.1294, 0, 0.9646], ["S", "4i", 0.3251, 0, 0.3476]], "relaxed_in": "r²SCAN+rVV10", "starting_structure": "a calculated one from the Open Quantum Materials Database"}, "ground_state": {"method": "r²SCAN+rVV10", "program": "our DFT code", "energy_above_hull_meV_per_atom": 2, "magnetic_order": "none"}, "notes_on_the_results": {"notes": ["Aligned by the mean electrostatic potential, HSE06's valence-band top lies 0.46 eV below r²SCAN+rVV10's, and its conduction-band bottom 0.34 eV above r²SCAN+rVV10's, whose gap is 1.24 eV with the supercell's settings. Unless it is said below, a deep level stays put while those edges move, so its depth changes by that edge's shift.", "At a charge of +1, it has 1 Ge at 1.91 Å and 2 Pd at 2.33 Å, where Se had 1 Ge at 2.38 Å and 2 Pd at 2.44 Å, and lies 0.9 Å off the site. At a charge of 0, with one unpaired electron and 65% of the atoms' spin on two Pd, it has 1 Ge at 1.85 Å and 2 Pd at 2.44 to 2.48 Å, where Se had 1 Ge at 2.38 Å and 2 Pd at 2.44 Å, and lies 0.9 Å off the site. At a charge of −1, it has 1 Ge at 2.02 Å and 1 Pd at 2.09 Å, where Se had 1 Ge at 2.38 Å and 2 Pd at 2.44 Å (of which 1 Pd is now 2.95 Å away), and lies 0.7 Å off the site, and one Ge atom has moved 0.7 Å towards the defect's site.", "These energies put the crystal 2 meV per atom above its competing phases of other formulas, which is within the functional's error, so it is taken as level with them, which narrows the chemical potentials' range or fixes them.", "At a charge of 0 the defect can capture a hole from the valence-band top, which frees 1.15 eV. The atoms then move, by 2.5 amu^½ Å in mass-weighted distance, and give 0.18 eV to phonons, so the emission peaks at 0.97 eV. Of that relaxation, 0.03 eV is the correction for the cell's size, mostly for the ions' polarisation beyond it. The motion and its forces are only those within the cell. By the forces that set off that motion, the phonons' mean energy is 27 meV, and so the Huang–Rhys factor is 6.6. That makes the band 0.17 eV wide at half its height in the cold, and 0.24 eV at 300 K. The two states' parabolas cross 1.3 eV up, which is the classical barrier to capture without light. Any error in HSE06's gap passes into these energies. Stiff modes rule the phonons' mean energy, so the Huang–Rhys factor is a lower bound. In our tests in GaN, this method's emission peaks were 0.15 to 0.9 eV too low."], "on_the_method": {"known_error": "Twenty donors' levels were 0.15 eV from measured ones on average, but the seven deeper than 0.1 eV were 0.4 off and the worst 1.4; formation energies were 0.5 eV off for Schottky and Frenkel pairs, nearly all in halides, and a like calculation of neutral oxygen vacancies was 0.8 eV off."}}, "run_times": {"this_property": ["Our DFT code, r²SCAN single point, 2 runs (10 atoms): 11 s (60 k-points) and 23 s (225 k-points) on 4 vCPUs (AMD EPYC).", "Our DFT code, r²SCAN single point with band energies (10 atoms, 60 k-points, bands at 104 k-points): 9 s on 16 vCPUs (AMD EPYC).", "Our DFT code, r²SCAN single point with band energies, 2 runs (10 atoms, 60 k-points): 13 s (bands at 26 k-points) and 16 s (bands at 32 k-points) on 4 vCPUs (AMD EPYC).", "Our DFT code, HSE06 single point with band energies (10 atoms, 60 k-points, bands at 5 k-points): 2.2 min on 16 vCPUs (Intel Xeon).", "Our DFT code, r²SCAN single point with band energies (10 atoms, 96 k-points, bands at 4 k-points): 10 s on 4 vCPUs (Intel Xeon).", "Our DFT code, r²SCAN DFPT Γ-point phonons, permittivity and Born charges with their ground state (10 atoms, 60 k-points, further k-points of its own for the field's response): 56 s on 16 vCPUs (Intel Xeon).", "pydefect, finite-size charge corrections, 12 runs: 2 to 3 s each on 4 vCPUs (Intel Xeon), summing to 25 s.", "Its runs, timed or not, include those on the perfect crystal, and any on an element, but not those behind its hull of competing phases."]}}